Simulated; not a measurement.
{"formula": "Ag2ScInSe4", "space_group": "I-4", "property": "spin–orbit splittings at the band edges", "method": {"name": "r²SCAN with spin–orbit coupling", "program": "dft", "known_error": "In our tests on 11 semiconductors with no atom heavier than tellurium, r²SCAN's split-off energies were typically 5% under the measured ones (in Carrier and Wei, arXiv:cond-mat/0403409), while its gaps are usually too narrow, and its spin splittings have had only one test against measurement (Sakano et al., arXiv:1205.3005)."}, "notes": ["The bands, and so the gap, were made self-consistent with spin–orbit coupling, with no atom moved.", "Coordinates of k are in the reciprocal axes of the conventional cell.", "The remaining notes are on the crystal's structure and ground state.", "r²SCAN+rVV10 puts Cu's and Ag's filled d levels too high, so such a compound's gap is typically 0.6 to 1.1 eV too narrow, and can close."], "structure": {"cell": {"a": 6.064, "c": 11.917}, "sites": [["Ag", "2a", 0, 0, 0], ["Ag", "2c", 0, 0.5, 0.25], ["Sc", "2b", 0, 0, 0.5], ["In", "2d", 0, 0.5, 0.75], ["Se", "8g", 0.241, 0.2488, 0.624]], "relaxed_in": "r²SCAN+rVV10", "starting_structure": "a calculated one from the Alexandria database"}, "values": {"r²SCAN_gap_without_the_coupling_eV": 1.6, "r²SCAN_gap_with_the_coupling_eV": 1.58, "valence_top_at": "near k = (0.33, 0, 0)", "conduction_bottom_at": "Γ", "valence_spin_splitting_meV": 29, "conduction_spin_splitting_meV": 0, "conduction_spin_splitting_coefficient_α_eV_Å": "under 0.05"}, "ground_state": {"method": "r²SCAN+rVV10", "program": "dft", "energy_above_hull_meV_per_atom": 99, "magnetic_order": "none"}, "notes_on_the_results": {"notes": ["Without the coupling, neither edge is a threefold level that lies clear of the other bands, so no split-off energy is given.", "Spins at the valence edge: the band's two branches lie 29 meV apart. The edge is a valley away from the k-points at which time reversal makes them meet, so it has no linear coefficient. Of such points the band comes nearest to the edge at the zone-boundary point k = (0.5, 0.5, 0), 62 meV lower, near which its branches part by 2αk, with α of 0.06 eV Å roughly along [0 1 0], 0.05 along [0 0 1], and next to nothing at right angles to both.", "Spins at the conduction edge: the band's two branches lie within 1 meV of each other. Near Γ they have no splitting that is linear in k, or one with a coefficient under 0.05 eV Å. The fit gives about 0.043, which is too small to be resolved here."]}, "run_times": {"this_property": ["r²SCAN single point, 2 runs (8 atoms): 7 s (4×4×4 k-mesh) and 16 s (200 k-points) on 4 vCPUs (AMD EPYC).", "r²SCAN single point with band energies, 3 runs (8 atoms, 4×4×4 k-mesh): from 11 s (bands at 13 k-points) to 20 s (bands at 63 k-points) on 4 vCPUs (AMD EPYC), summing to 43 s.", "r²SCAN+SOC single point with band energies (8 atoms, 4×4×4 k-mesh, with a search for the band edges over many further k-points): 23 s on 16 vCPUs (AMD EPYC).", "Together these used 11 vCPU-minutes."]}}